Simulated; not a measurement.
{"series": "Core levels of the products of the adsorption of HF on β-Ga₂O₃(010)", "what_changes": "how the surface is ended", "about": "These values are gathered from the members' own records, and the series may have further members that aren't given here. A pair of members is compared in the methods that have both. The methods disagree on it if two put it in opposite orders, each by more than any stated margin, and it's otherwise too close to tell if one is within that margin. Signs are counted likewise. A percentage is null where the mean size is within the margin. Agreement between methods doesn't show that they're right.", "quantities": [{"quantity": "F 1s binding energy from the clean face's vacuum level, in eV", "methods_and_checks": ["Plane-wave PAW DFT in VASP 6.6.1, as the difference of total energies with and without a core hole, corrected on a surface for the hole's periodic images. Each functional takes the same structure, which r²SCAN+rVV10 in our DFT code relaxed, mostly from a learned potential's proposal. Each element's binding energies are tied to one measured line, so the functionals' agreement on their size shows little, and it's their changes between members that test them. The runs have a frozen core, and on our test molecules r²SCAN's 2p shifts of Al, Si, P and S were on average 6 to 7% larger than all-electron PySCF's, by up to 0.6 eV, and some metals' were off by as large a share or more. A small shift whose initial- and final-state parts nearly cancel can be off by a larger one. A member with unlike atoms of an element gives the sort that its note names. Unless the quantity names an element, that atom can be of another element from one member to the next, as the one that binds comes first. Outside metals each face has its own zero, its vacuum level, so a change of binding energy between faces includes that of their potentials, and spectra wouldn't show it as it stands. Members can differ in their site and coverage, and their own records have the known errors."], "members": [{"member": "bare β-Ga₂O₃(010)", "note": "1s of F, bonded to 2 Ga of the surface; its sort is unchecked against measurements", "r²SCAN": 691.4, "HSE06": 691.35, "PBEsol": 691.34}, {"member": "hydroxylated β-Ga₂O₃(010), with 5.8 terminal OH and 5.8 bridging OH per nm²", "note": "1s of F, bonded to Ga of the surface; its sort is unchecked against measurements", "r²SCAN": 689.39, "HSE06": 689.34, "PBEsol": 689.35}], "agreement": {"margin": 0.1, "all methods": {"on_each_member's_sign": {"agree": 2, "disagree": 0}, "on_each_pair's_order": {"agree": 1, "disagree": 0}}, "HSE06 against r²SCAN": {"on_each_member's_sign": {"agree": 2, "disagree": 0}, "on_each_pair's_order": {"agree": 1, "disagree": 0}, "mean_difference": -0.05, "mean_absolute_difference_as_percent_of_the_mean_size": 0.0, "mean_absolute_difference_in_changes_between_members_as_percent_of_their_mean_size": 0.0}, "PBEsol against r²SCAN": {"on_each_member's_sign": {"agree": 2, "disagree": 0}, "on_each_pair's_order": {"agree": 1, "disagree": 0}, "mean_difference": -0.05, "mean_absolute_difference_as_percent_of_the_mean_size": 0.0, "mean_absolute_difference_in_changes_between_members_as_percent_of_their_mean_size": 1.0}}}, {"quantity": "shift from free HF's F bonded to H, in eV", "methods_and_checks": ["Plane-wave PAW DFT in VASP 6.6.1, as the difference of total energies with and without a core hole, corrected on a surface for the hole's periodic images. Each functional takes the same structure, which r²SCAN+rVV10 in our DFT code relaxed, mostly from a learned potential's proposal. Each element's binding energies are tied to one measured line, so the functionals' agreement on their size shows little, and it's their changes between members that test them. The runs have a frozen core, and on our test molecules r²SCAN's 2p shifts of Al, Si, P and S were on average 6 to 7% larger than all-electron PySCF's, by up to 0.6 eV, and some metals' were off by as large a share or more. A small shift whose initial- and final-state parts nearly cancel can be off by a larger one. A member with unlike atoms of an element gives the sort that its note names. Unless the quantity names an element, that atom can be of another element from one member to the next, as the one that binds comes first. Outside metals each face has its own zero, its vacuum level, so a change of binding energy between faces includes that of their potentials, and spectra wouldn't show it as it stands. Members can differ in their site and coverage, and their own records have the known errors."], "members": [{"member": "bare β-Ga₂O₃(010)", "note": "1s of F, bonded to 2 Ga of the surface; counted from free HF's F bonded to H; its sort is unchecked against measurements", "r²SCAN": -2.91, "HSE06": -2.96, "PBEsol": -2.97}, {"member": "hydroxylated β-Ga₂O₃(010), with 5.8 terminal OH and 5.8 bridging OH per nm²", "note": "1s of F, bonded to Ga of the surface; counted from free HF's F bonded to H; its sort is unchecked against measurements", "r²SCAN": -4.92, "HSE06": -4.97, "PBEsol": -4.96}], "agreement": {"margin": 0.1, "all methods": {"on_each_member's_sign": {"agree": 2, "disagree": 0}, "on_each_pair's_order": {"agree": 1, "disagree": 0}}, "HSE06 against r²SCAN": {"on_each_member's_sign": {"agree": 2, "disagree": 0}, "on_each_pair's_order": {"agree": 1, "disagree": 0}, "mean_difference": -0.05, "mean_absolute_difference_as_percent_of_the_mean_size": 1.3, "mean_absolute_difference_in_changes_between_members_as_percent_of_their_mean_size": 0.0}, "PBEsol against r²SCAN": {"on_each_member's_sign": {"agree": 2, "disagree": 0}, "on_each_pair's_order": {"agree": 1, "disagree": 0}, "mean_difference": -0.05, "mean_absolute_difference_as_percent_of_the_mean_size": 1.3, "mean_absolute_difference_in_changes_between_members_as_percent_of_their_mean_size": 1.0}}}, {"quantity": "shift from the substrate's own line, of a surface atom that the species has changed, in eV", "methods_and_checks": ["Plane-wave PAW DFT in VASP 6.6.1, as the difference of total energies with and without a core hole, corrected on a surface for the hole's periodic images. Each functional takes the same structure, which r²SCAN+rVV10 in our DFT code relaxed, mostly from a learned potential's proposal. Each element's binding energies are tied to one measured line, so the functionals' agreement on their size shows little, and it's their changes between members that test them. The runs have a frozen core, and on our test molecules r²SCAN's 2p shifts of Al, Si, P and S were on average 6 to 7% larger than all-electron PySCF's, by up to 0.6 eV, and some metals' were off by as large a share or more. A small shift whose initial- and final-state parts nearly cancel can be off by a larger one. A member with unlike atoms of an element gives the sort that its note names. Unless the quantity names an element, that atom can be of another element from one member to the next, as the one that binds comes first. Outside metals each face has its own zero, its vacuum level, so a change of binding energy between faces includes that of their potentials, and spectra wouldn't show it as it stands. Members can differ in their site and coverage, and their own records have the known errors."], "members": [{"member": "bare β-Ga₂O₃(010)", "note": "2p3/2 of surface Ga bonded to 3 O, and to F of the species; the mean of 1 at 0.27 and 1 at 1.07 in r²SCAN; its sort is unchecked against measurements", "r²SCAN": 0.67, "HSE06": 0.69, "PBEsol": 0.66}, {"member": "hydroxylated β-Ga₂O₃(010), with 5.8 terminal OH and 5.8 bridging OH per nm²", "note": "2p3/2 of surface Ga bonded to 4 O, and to F of the species; its sort is unchecked against measurements", "r²SCAN": 0.35, "HSE06": 0.36, "PBEsol": 0.35}], "agreement": {"margin": 0.1, "all methods": {"on_each_member's_sign": {"agree": 2, "disagree": 0}, "on_each_pair's_order": {"agree": 1, "disagree": 0}}, "HSE06 against r²SCAN": {"on_each_member's_sign": {"agree": 2, "disagree": 0}, "on_each_pair's_order": {"agree": 1, "disagree": 0}, "mean_difference": 0.015, "mean_absolute_difference_as_percent_of_the_mean_size": 2.9, "mean_absolute_difference_in_changes_between_members_as_percent_of_their_mean_size": 3.1}, "PBEsol against r²SCAN": {"on_each_member's_sign": {"agree": 2, "disagree": 0}, "on_each_pair's_order": {"agree": 1, "disagree": 0}, "mean_difference": -0.005, "mean_absolute_difference_as_percent_of_the_mean_size": 1.0, "mean_absolute_difference_in_changes_between_members_as_percent_of_their_mean_size": 3.1}}}]}